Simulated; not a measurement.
{"formula": "VMnRu2", "space_group": "P4/mmm", "property": "relaxed structure and formation energy", "method": {"name": "r²SCAN", "program": "dft", "known_error": "On magnetic metals in our tests, it missed measured formation enthalpies by 0.08 eV per atom and volumes by 2% on average. Its competing phases and elements may have used one too. Put on one zero, their energies agreed within 0.13 meV per atom in nine of ten, but about one magnetic run in fifty ended in another state."}, "notes": ["A learned potential took the relaxation's first steps, and DFT finished it. No distortion of lower symmetry was looked for, except any that an order of spins or orbitals brings, so the crystal may be unstable against one.", "The hull is built from a list of measured and predicted phases of these elements, in the same method. Most of those were relaxed by a learned potential and then loosely by DFT, which in a few left the potential's cell as it was.", "In our tests the cohesive energies of 22 transition metals missed by 0.4 eV per atom on average, and a compound carries its elements' errors in proportion.", "The states at the Fermi level are averaged over about 0.1 eV.", "The formation energy is relative to bcc V, antiferromagnetic δ-Mn (lower in r²SCAN than its usual form) and hcp Ru.", "r²SCAN can give a metal moments that are too large, or that the real one lacks, and can choose the wrong order."], "values": {"formation_energy_eV_per_atom": -0.278, "energy_above_hull_meV_per_atom": 8, "cohesive_energy_eV_per_atom": 5.4, "band_gap_eV": 0.0, "states_at_fermi_level_per_eV_per_atom": 0.49, "unenhanced_sommerfeld_coefficient_mJ_per_K2_per_mol_of_atoms": 1.15, "density_g_per_cm3": 9.56, "volume_Å3_per_atom": 13.38, "magnetic_order": "ferromagnetic", "kind_of_order_is_decided_in_this_method": true, "net_moment_μB_per_formula_unit": 3.84, "dimensions_of_bonding": 3, "is_polar": false, "nearest_neighbours_Å": {"Mn–Ru": 2.59, "V–Ru": 2.59}, "neighbours": {"V": "8 Ru at 2.59 Å, 4 Mn at 2.97 Å and 2 V at 3.04 Å", "Mn": "8 Ru at 2.59 Å, 4 V at 2.97 Å and 2 Mn at 3.04 Å", "Ru": "4 V at 2.59 Å, 4 Mn at 2.59 Å and 6 Ru (4 at 2.97 and 2 at 3.04 Å)"}, "lowest_mixture_of_other_formulas": [{"formula": "V2MnRu3", "space_group": "P4/mmm", "share_of_atoms": 0.75, "formation_energy_eV_per_atom": -0.332, "structure_is_from": "OQMD"}, {"formula": "MnRu", "space_group": "Pm-3m", "share_of_atoms": 0.25, "formation_energy_eV_per_atom": -0.122, "structure_is_by_analogy": true}], "energy_above_that_mixture_meV_per_atom": 2}, "structure": {"cell": {"a": 4.195, "c": 3.041}, "sites": [["V", "1a", 0, 0, 0], ["Mn", "1c", 0.5, 0.5, 0], ["Ru", "2e", 0, 0.5, 0.5]], "relaxed_in": "r²SCAN", "before_relaxation": {"source": "a calculated one from the Open Quantum Materials Database", "space_group": "P4/mmm", "cell": {"a": 4.184, "c": 3.059}, "sites": [["V", "1a", 0, 0, 0], ["Mn", "1c", 0.5, 0.5, 0], ["Ru", "2e", 0, 0.5, 0.5]]}}, "notes_on_the_results": {"notes": ["The crystal lies 8 meV per atom above another structure of this formula, one from the Materials Project in space group Fm-3m. That structure has a formation energy of −0.286 eV per atom and 13.4 Å³ per atom, and is listed with 4 atoms in its primitive cell. On its own mesh of k-points, that structure's gap is zero in r²SCAN."]}, "run_times": {"relaxation_and_ground_state": ["The learned potential PET-OMat, first guess at the structure, which DFT may not use (4 atoms): 14 s on 4 vCPUs (AMD EPYC).", "r²SCAN single point, 13 runs (spin-polarised): from 4 s (4 atoms, 784 k-points, light settings) to 25 s (8 atoms, 864 k-points) on 4 vCPUs (AMD EPYC), summing to 3.0 min.", "r²SCAN single point, 3 runs (16 atoms, spin-polarised): from 12 s (256 k-points, light settings) to 55 s (960 k-points) on 16 vCPUs (AMD EPYC), summing to 83 s.", "r²SCAN relaxation (4 atoms, 686 k-points, spin-polarised, 5 steps): 15 s on 4 vCPUs (AMD EPYC).", "r²SCAN relaxation, 5 runs (spin-polarised): from 11 s (8 atoms, 7×7×7 k-mesh, 5 steps) to 26 s (16 atoms, 196 k-points, 5 steps) on 16 vCPUs (AMD EPYC), summing to 93 s.", "r²SCAN single point with band energies (4 atoms, 3,840 k-points, bands at 354 k-points, spin-polarised): 33 s on 16 vCPUs (AMD EPYC).", "Together these used 70 vCPU-minutes."]}}